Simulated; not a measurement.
{"formula": "PrFeGe3", "space_group": "I4mm", "property": "electric field gradients and quadrupole couplings", "method": {"name": "r²SCAN", "program": "our DFT code", "known_error": "In our tests on 74 crystals, none a known magnet or with a U, 83 quadrupole couplings lay typically 10% from the measured ones, but small ones can be far off, and in four salts with nearly degenerate d orbitals Fe's Mössbauer splittings were mostly 1.6 to 3 times too large."}, "notes": ["The gradients are for atoms at rest. Vzz is the tensor's principal value of largest size. A coupling is the size of eQVzz/h, for the isotope's tabulated quadrupole moment Q (Stone, IAEA, INDC(NDS)-0833, 2021). A site's number counts its element's sites in the structure's order.", "The gradients are those of the magnetic state, whose order, uneven filling of the orbitals or slight distortion can give a site a gradient or an asymmetry that the structure's symmetry forbids. Where it makes a site's atoms differ, the largest is given. An NQR line leaves out the hyperfine field of that order, which would split it.", "In our tests on five metals of lanthanides with 4f in the core, each relaxed in both codes, our DFT code's and VASP's gradients at atoms other than the lanthanide and Pt differed by up to a quarter, and small ones and their asymmetries by more.", "Any hyperfine field from the 4f moments of Pr is left out.", "The remaining notes are on the crystal's structure and ground state.", "Pr is calculated as trivalent, with its 4f electrons held in the core, so their moment and levels are left out. Its PAW file is pslibrary's, regenerated with an added f projector that was set by agreement with VASP.", "r²SCAN puts the magnetic metals Cr, Fe and Co too low in energy beside many of their compounds, so one that has been made can seem unstable, most of all where that element is among its competing phases.", "r²SCAN can give a metal moments that are too large, or that the real one lacks, and can choose the wrong order."], "caution": "Some of these results are doubtful; see the notes after them.", "structure": {"cell": {"a": 4.368, "c": 9.894}, "sites": [["Pr", "2a", 0, 0, 0], ["Fe", "2a", 0, 0, 0.3301], ["Ge", "2a", 0, 0, 0.5616], ["Ge", "4b", 0, 0.5, 0.2413]], "relaxed_in": "r²SCAN", "starting_structure": "a calculated one from the Materials Project"}, "values": {"sites": {"Pr": {"Vzz_1e21_V_per_m2": null}, "Fe": {"Vzz_1e21_V_per_m2": 0.43, "asymmetry": 0.0}, "Ge1": {"Vzz_1e21_V_per_m2": -8.07, "asymmetry": 0.0, "Vzz_axis": "along c (towards a neighbouring Fe)", "isotope": "73Ge", "quadrupole_coupling_size_MHz": 38.2, "highest_NQR_line_MHz": 6.37}, "Ge2": {"Vzz_1e21_V_per_m2": 17.1, "asymmetry": 0.61, "Vzz_axis": "at right angles to c", "isotope": "73Ge", "quadrupole_coupling_size_MHz": 81.2, "highest_NQR_line_MHz": 13.1}}}, "ground_state": {"method": "r²SCAN", "program": "our DFT code", "energy_above_hull_meV_per_atom": 56, "magnetic_order_without_4f_moments": "ferromagnetic"}, "notes_on_the_results": {"notes": ["In 10²¹ V/m², Vzz comes out as +0.11 (asymmetry 0.00) at Pr. That isn't given as a value, since the 4f electrons are frozen as a round shell, which leaves out their own gradient.", "By Löwdin's projections, Ge1's p orbital along the axis of Vzz holds 1.00 electrons, and the two across it 0.92 each on average; Ge2's p orbital along the axis of Vzz holds 0.74 electrons, and the two across it 1.01 each on average. These counts move charge from anions to cations, so they compare only between sites with like neighbours, and to about 0.03 electron. In our tests such counts followed large changes of a gradient, but not always those of about 10%.", "At Fe, a coarser mesh of k-points may change the gradient by up to a quarter, or by 0.04 × 10²¹ V/m² where it is small.", "The remaining notes are on the crystal's structure and ground state.", "Learned potentials relaxed some other structures of this formula and put them higher, and DFT didn't calculate them, so one may still be lower."]}, "run_times": {"this_property": ["Our DFT code, r²SCAN single point with electric field gradients (5 atoms, 4,500 k-points, spin-polarised): 69 s on 16 vCPUs (AMD EPYC).", "Our DFT code, r²SCAN single point with electric field gradients (5 atoms, 2,025 k-points, spin-polarised): 2.0 min on 4 vCPUs (AMD EPYC).", "Our DFT code, r²SCAN single point (5 atoms, 1,024 k-points, spin-polarised): 83 s on 4 vCPUs (AMD EPYC).", "Together these used 32 vCPU-minutes."]}}